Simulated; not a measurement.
{"property": "core-level binding energies and their shifts (XPS)", "surface": "Ru(0001), with a quarter layer of O in hcp hollows (2×2)", "species": "What this step leaves on the surface.", "step": "Dissociative adsorption, on Ru(0001), with a quarter layer of O in hcp hollows (2×2): WF₆ dissociates at its bond to F", "equation": "WF₆ → WF₅* + F*", "notation": "A star marks what is bound to the surface.", "molecules": ["WF₆, tungsten hexafluoride"], "structure_from": "r²SCAN+rVV10 in our DFT code relaxed it, after a search with a learned potential. In that functional the step's energy is -1.40 eV, where a negative one is downhill. That doesn't show that the step occurs, and the product may have lower forms.", "series": ["Core levels after a step on several surfaces: WF₆ dissociates at its bond to F, changing the surface"], "slab": "The slab was cut from the bulk crystal, with 4 atomic layers. The lowest 2 are held at the bulk's places. Here its cell has 64 Ru, 4 O, W and 6 F in all, on 1.01 nm², which makes 0.99 of the added species per nm².", "definition": "A binding energy is the energy that takes one electron out of that atom's core shell, with the other electrons relaxed and the nuclei held, as in the main line of an X-ray photoelectron spectrum (XPS). It counts from the Fermi level. For a shift from a gas, the clean face's work function is added. A shift is this line less the other, so that a positive one is a higher binding energy. Its initial-state part is the change in the depth of the shell's Kohn–Sham level without a hole, and its final-state part is the rest, which is negative where the hole is better screened. Satellites, multiplets and vibrations are left out.", "method": "Plane-wave PAW DFT in VASP 6.6.1, in r²SCAN, RPBE and PBEsol, all on that one structure, with a cutoff of 450 eV, real-space projectors, Gaussian smearing of 0.15 eV, a shifted 3×3 mesh, and the Coulomb kernel cut off across the vacuum. The PAW files are Ru, O, W_sv_GW and F. Each energy is the difference of two self-consistent total energies, with and without the hole (ΔSCF). The hole is spherical and has no spin, and the rest of the core is frozen. The runs have no spin. The electron goes to the Fermi level. Our own classical correction, for a charge and its mirror image with the calculated dipole, takes out the repulsion of the hole's periodic images. Charges are Bader's, from critic2, and count the hole's own. They're only a rough guide to a shift, since a hole makes its atom's basin swell, and the border between two atoms of one element moves easily. So a species' gain of Bader electrons overstates what the hole draws from the slab, most of all where its atom is bonded to the surface. A bond here is a distance within about 0.4 Å of the sum of two covalent radii.", "scale": "The calculation gives only differences, so each functional is made to match one measured line of each element, which no shift depends on: W 4f7/2 at 31.4 eV from the Fermi level in tungsten (as given by the X-Ray Data Booklet); F 1s at 694.31 eV in HF gas (as given by Beach, 1985); Ru 3d5/2 at 280 eV from the Fermi level in ruthenium (as given by the X-Ray Data Booklet); O 1s at 539.9 eV in H2O gas (as given by Ozaki et al., 2016).", "known_errors": "Our lab check was on faces of metals, clean and with atoms or small molecules. r²SCAN missed 19 measured shifts of the substrate's own top atoms by 0.07 eV on average, or 20% of their mean size (RPBE by 0.06 eV and PBEsol by 0.06 eV), and by 0.1 at most, and had the right sign in 15 of the 15 of 0.2 eV or more. It missed 34 binding energies by 0.20 eV on average, or 0.05% (RPBE by 0.26 eV and PBEsol by 0.27 eV), and by 0.7 at most. In a change of those from one species or surface to another it missed by 0.29 eV, or 23% of the changes' mean size. That met our own marks. It had no case like this one, with such a species on this sort of substrate, so these values' errors may be larger. A transition metal's own line in a compound is less sure: r²SCAN missed 6 measured shifts of Ti, Cr, Fe and Co between gases by 0.45 eV on average, or 18% (HSE06 by 0.30 eV). The scale of W is set in a metallic crystal, and carries over to other materials less well. On such scales r²SCAN's binding energies of gases were off from measurements by -0.1 to +0.1 eV for Sn, -1.2 to -0.3 eV for Ti, -1.1 to -0.3 eV for Cr, +0.3 to +0.4 eV for Fe and +0.2 to +0.9 eV for Co (at most 0.3%), and no other element was tested. A distance between such a line and another element's has that error too, and shifts between like compounds should be surer. On the molecules by which we chose the PAW files, r²SCAN's shifts differed on average from those of all-electron PySCF, whose whole core relaxes, by 0.07 eV for W (1%; 4 molecules; 0.03 eV in the final-state part alone), 0.03 eV for F (3%; 8 molecules; 0.01 eV in the final-state part alone), 0.34 eV for Ru (5%; 3 molecules; 0.07 eV in the final-state part alone) and 0.03 eV for O (2%; 8 molecules; 0.05 eV in the final-state part alone). In tests on Al, Cu or Ru, a line moved by 0.02 eV on average and 0.07 at most with the holes twice as far apart, at the same coverage (6 holes, in PBEsol); by 0.01 eV on average and 0.02 at most with a finer k-mesh (6 holes, in PBEsol); by 0.04 eV on average and 0.14 at most with a cutoff of 600 eV and exact projectors (6 holes, in r²SCAN). At the top of a tall species the holes' distance moved one by 0.11 eV. No thicker slab of a metal was tested. No shift of a surface species from a free molecule was checked against measurements, and such a one also has the error of the face's vacuum level. The lines are for this coverage, and include the field of the species in the other cells. In three PBEsol tests outside metals, a quarter of the coverage moved a line by 0.14 to 0.37 eV, or 14 to 27% of the species' change to the vacuum level. A line also depends on its structure: bonds 0.02 Å shorter moved one molecule's Hf 4f by 0.22 eV.", "substrate": {"about": "Its own lines are of a hole in a supercell of 96 atoms of the bulk crystal, at the slab's calculated lattice. The scales' crystals have lattices of their own, so even a pure metal's line can differ a little from the one that sets its scale.", "binding_energy_eV": {"Ru 3d5/2": {"r²SCAN": 279.99, "RPBE": 280.0, "PBEsol": 279.99}}, "clean_face's_work_function_eV": {"r²SCAN": 5.21, "RPBE": 5.02, "PBEsol": 5.3}, "work_function_with_the_species_in_r²SCAN_eV": 5.87}, "lines": [{"line": "W 4f7/2", "atom": "W1", "which_is": "W in F5W, bonded to 5 F, and to O of the surface", "atoms_like_it_with_itself": 1, "bond_lengths_ang": {"F": [1.83, 1.83, 1.87, 1.95, 1.98], "surface O": [1.77]}, "height_over_the_clean_face's_outermost_heavy_atom_ang": 2.1, "binding_energy_eV": {"r²SCAN": 34.56, "RPBE": 34.32, "PBEsol": 34.25}, "shifts": [{"from": "free WF6's W bonded to 6 F", "eV": {"r²SCAN": -6.09, "RPBE": -5.83, "PBEsol": -5.63}, "initial-state_part_in_r²SCAN_eV": -1.7, "final-state_part_in_r²SCAN_eV": -4.39}], "in_r²SCAN": {"bader_charge_without_and_with_the_hole_e": [3.22, 2.87], "species'_gain_of_bader_electrons_with_the_hole": 1.17, "correction_for_the_hole's_images_already_included_eV": 0.0}}, {"line": "F 1s", "atom": "F2", "which_is": "F, bonded to 2 Ru of the surface", "atoms_like_it_with_itself": 1, "bond_lengths_ang": {"surface Ru": [2.13, 2.17]}, "height_over_the_clean_face's_outermost_heavy_atom_ang": 0.5, "binding_energy_eV": {"r²SCAN": 682.79, "RPBE": 682.83, "PBEsol": 682.96}, "shifts": [{"from": "free WF6's F bonded to W", "eV": {"r²SCAN": -5.39, "RPBE": -5.28, "PBEsol": -5.08}, "initial-state_part_in_r²SCAN_eV": -1.91, "final-state_part_in_r²SCAN_eV": -3.48}], "in_r²SCAN": {"bader_charge_without_and_with_the_hole_e": [-0.64, -0.03], "species'_gain_of_bader_electrons_with_the_hole": 0.46, "correction_for_the_hole's_images_already_included_eV": -0.01}}, {"line": "F 1s", "atom": "F3", "which_is": "F in F5W, bonded to W, and to Ru of the surface", "atoms_like_it_with_itself": 2, "bond_lengths_ang": {"W": [1.98], "surface Ru": [2.2]}, "height_over_the_clean_face's_outermost_heavy_atom_ang": 1.0, "binding_energy_eV": {"r²SCAN": 684.68, "RPBE": 684.6, "PBEsol": 684.7}, "shifts": [{"from": "free WF6's F bonded to W", "eV": {"r²SCAN": -3.5, "RPBE": -3.52, "PBEsol": -3.34}, "initial-state_part_in_r²SCAN_eV": -0.88, "final-state_part_in_r²SCAN_eV": -2.62}], "in_r²SCAN": {"bader_charge_without_and_with_the_hole_e": [-0.68, -0.02], "species'_gain_of_bader_electrons_with_the_hole": 0.57, "correction_for_the_hole's_images_already_included_eV": -0.01}}, {"line": "F 1s", "atom": "F4", "which_is": "F in F5W, bonded to W", "atoms_like_it_with_itself": 1, "bond_lengths_ang": {"W": [1.87]}, "height_over_the_clean_face's_outermost_heavy_atom_ang": 3.0, "binding_energy_eV": {"r²SCAN": 684.13, "RPBE": 684.14, "PBEsol": 684.15}, "shifts": [{"from": "free WF6's F bonded to W", "eV": {"r²SCAN": -4.06, "RPBE": -3.98, "PBEsol": -3.89}, "initial-state_part_in_r²SCAN_eV": -1.69, "final-state_part_in_r²SCAN_eV": -2.37}], "in_r²SCAN": {"bader_charge_without_and_with_the_hole_e": [-0.61, 0.04], "species'_gain_of_bader_electrons_with_the_hole": 0.76, "correction_for_the_hole's_images_already_included_eV": -0.1}}, {"line": "F 1s", "atom": "F5", "which_is": "F in F5W, bonded to W", "atoms_like_it_with_itself": 2, "bond_lengths_ang": {"W": [1.83]}, "height_over_the_clean_face's_outermost_heavy_atom_ang": 3.2, "binding_energy_eV": {"r²SCAN": 684.88, "RPBE": 684.9, "PBEsol": 684.9}, "shifts": [{"from": "free WF6's F bonded to W", "eV": {"r²SCAN": -3.31, "RPBE": -3.22, "PBEsol": -3.14}, "initial-state_part_in_r²SCAN_eV": -0.63, "final-state_part_in_r²SCAN_eV": -2.68}], "in_r²SCAN": {"bader_charge_without_and_with_the_hole_e": [-0.58, 0.04], "species'_gain_of_bader_electrons_with_the_hole": 0.8, "range_of_the_like_atoms'_initial-state_shifts_from_this_one_eV": [0.0, 0.06], "correction_for_the_hole's_images_already_included_eV": -0.07}}, {"line": "Ru 3d5/2", "atom": "Ru6", "which_is": "surface Ru bonded to 9 Ru, and to F of the species", "atoms_like_it_with_itself": 4, "bond_lengths_ang": {"Ru": "2.56 to 2.77", "species F": [2.13]}, "height_over_the_clean_face's_outermost_heavy_atom_ang": -1.2, "binding_energy_eV": {"r²SCAN": 279.72, "RPBE": 279.74, "PBEsol": 279.77}, "shifts": [{"from": "the substrate's own line", "eV": {"r²SCAN": -0.27, "RPBE": -0.25, "PBEsol": -0.23}, "initial-state_part_in_r²SCAN_eV": -0.19, "final-state_part_in_r²SCAN_eV": -0.08}], "in_r²SCAN": {"bader_charge_without_and_with_the_hole_e": [0.2, -0.1], "range_of_the_like_atoms'_initial-state_shifts_from_this_one_eV": [-0.03, 0.14], "correction_for_the_hole's_images_already_included_eV": 0.0}}, {"line": "O 1s", "atom": "O7", "which_is": "surface O bonded to Ru, and to W of the species", "atoms_like_it_with_itself": 1, "bond_lengths_ang": {"Ru": [2.03], "species W": [1.77]}, "height_over_the_clean_face's_outermost_heavy_atom_ang": 0.9, "binding_energy_eV": {"r²SCAN": 530.77, "RPBE": 530.73, "PBEsol": 530.89}, "in_r²SCAN": {"bader_charge_without_and_with_the_hole_e": [-0.94, -0.65], "correction_for_the_hole's_images_already_included_eV": -0.01}}], "agreement_of_the_functionals": {"shifts_whose_sign_they_agree_on": 6, "shifts_whose_sign_they_disagree_on": 0, "their_mean_span": "0.22 eV, or 6% of the shifts' mean size"}, "clean_face's_top_atoms'_binding_energies_in_r²SCAN_eV": ["O bonded to 3 Ru, 0.0 Å deep: 530.12", "Ru bonded to O and 9 Ru, 1.1 Å deep: 280.10", "Ru bonded to 9 Ru, 1.2 Å deep: 279.49", "Ru bonded to 12 Ru, 3.2 Å deep: 280.20"], "structure": {"about": "In Å, with z along the outward normal. The atoms with lines are numbered, and the rest of the species and the slab's nearest atoms follow.", "cell_ang": [[10.788, 0.0, 0.0], [-5.394, 9.343, 0.0], [0.0, 0.0, 21.0]], "atoms": ["W1 0.00 0.00 0.00", "F2 -2.03 -2.92 -1.62", "F3 1.43 0.73 -1.14", "F4 1.47 -0.74 0.90", "F5 0.04 1.52 1.02", "Ru6 -1.25 -3.91 -3.34", "O7 -1.10 0.57 -1.26", "F 0.24 -1.59 -1.11", "F -1.21 -0.86 1.06", "Ru -1.24 0.72 -3.29", "Ru -2.61 -1.69 -3.32", "Ru 1.46 0.70 -3.34", "Ru 0.17 -1.66 -3.33", "Ru 0.14 -3.20 -5.37", "Ru -2.59 -3.19 -5.40", "Ru -1.22 -5.54 -5.34", "Ru -3.95 -3.90 -3.29", "Ru 1.49 -3.90 -3.28", "Ru -2.49 -6.35 -3.27", "Ru 0.05 -6.36 -3.26", "O -3.93 -5.55 -2.16", "O -1.23 -10.19 -2.15", "Ru 2.77 -1.70 -3.29", "Ru 0.03 3.00 -3.29", "O 1.48 -5.53 -2.14", "Ru -2.50 3.00 -3.28", "Ru -1.21 -8.55 -3.26", "Ru -3.90 0.67 -3.35"]}, "run_times": ["the ground state of a slab in VASP, in PBEsol and then RPBE and then r²SCAN (75 atoms): 3,381 s on 16 vCPUs (AMD EPYC).", "a core hole of a slab in VASP, in PBEsol and then RPBE and then r²SCAN, 7 runs (75 atoms): 1,678 to 4,275 s each on 16 vCPUs (AMD EPYC, Intel Xeon)."]}